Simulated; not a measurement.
{"formula": "Ti5MoBi2", "space_group": "I4/mmm", "property": "Bader charges", "method": {"name": "r²SCAN, with Bader's analysis of the density", "program": "our DFT code", "known_error": "In our tests on over 100 crystals, our DFT code's and VASP's mean charges of an element differed by 0.01 e in the median, and by about 0.3 e at most, in perchlorates, where our DFT code's match a calculation with all the electrons."}, "notes": ["Sites are numbered by element in the order of the structure's list, and are given only where an element's atoms differ by 0.05 e or more.", "A Bader charge is not an oxidation state: in a salt it's usually smaller, and in an alloy it also counts how the atoms share the space.", "Our own script averages the atoms' charges, and gives any maximum of the density on a bond between two like atoms of a non-metal or metalloid to those atoms.", "Electrons between the atoms, as in an electride, count as an atom's unless the density has a maximum there.", "The values leave out spin–orbit coupling."], "structure": {"cell": {"a": 4.946, "c": 12.002}, "sites": [["Ti", "2a", 0, 0, 0], ["Ti", "8g", 0, 0.5, 0.1158], ["Mo", "2b", 0, 0, 0.5], ["Bi", "4e", 0, 0, 0.2493]], "relaxed_in": "r²SCAN", "starting_structure": "a calculated one from the Alexandria database"}, "values": {"mean_charges_e": {"Ti": 0.74, "Mo": -1.33, "Bi": -1.18}, "charges_of_unlike_sites_e": {"Ti1": 0.58, "Ti2": 0.77}, "mean_basin_volumes_Å3": {"Ti": 13.5, "Mo": 24.6, "Bi": 27.4}}, "ground_state": {"method": "r²SCAN", "program": "our DFT code", "energy_above_hull_meV_per_atom": 88, "magnetic_order": "none"}, "run_times": {"this_property": ["Our DFT code, r²SCAN single point with Bader charges (8 atoms, 576 k-points): 18 s on 4 vCPUs (AMD EPYC)."]}}